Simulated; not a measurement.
{"formula": "Rb2NaGaSb2", "space_group": "Ibam", "property": "effective masses", "method": {"name": "r²SCAN+rVV10 without spin–orbit coupling or phonons, as the bare bands' conductivity masses, averaged over each edge's carriers at 300 K", "program": "The DFT code and BoltzTraP2 26.3.1", "known_error": "In our tests against HSE06 with spin–orbit coupling, r²SCAN's mean masses were 8% off for the electrons of 12 semiconductors and 13% off for the holes of nine, which were mostly too light."}, "notes": ["A carrier's mass is the harmonic mean over directions.", "The distance to the next band is the least at one k-point, among the states within 0.1 eV of the edge.", "Spin–orbit coupling on its heavy atoms can change the masses markedly.", "Coordinates of k are in the reciprocal axes of the conventional cell.", "The remaining notes are on the crystal's structure and ground state.", "Without spin–orbit coupling, a narrow gap in r²SCAN+rVV10 of a compound of Sb, Te, Hg or Tl can be too wide as well as too narrow.", "With spin–orbit coupling a gap in r²SCAN+rVV10 is usually too narrow, so it needn't be nearer the real one than the gap without."], "values": {"electron_mass_mₑ": 1.0, "electron_masses_by_direction_mₑ": {"along c": 0.74, "along a": 0.96, "along b": 1.7}, "electron_density_of_states_mass_mₑ": 1.8, "effective_density_of_conduction_states_at_300_K_per_cm3": 6e+19, "conduction_bottom_at": "near k = (0, 1, 0.28)", "distance_to_the_next_conduction_band_eV": 0.07, "hole_mass_mₑ": 0.94, "hole_masses_by_direction_mₑ": {"along a": 0.4, "along c": 1.6, "along b": 14}, "hole_density_of_states_mass_mₑ": 2.5, "effective_density_of_valence_states_at_300_K_per_cm3": 9.6e+19, "valence_top_at": "near k = (0, 0.67, 0)", "distance_to_the_next_valence_band_eV": 0.06}, "structure": {"cell": {"a": 7.185, "b": 16.045, "c": 7.097}, "sites": [["Rb", "8j", 0.2348, 0.169, 0], ["Na", "4a", 0, 0, 0.25], ["Ga", "4b", 0.5, 0, 0.25], ["Sb", "8j", 0.2052, 0.4064, 0]], "relaxed_in": "r²SCAN+rVV10", "starting_structure": "a calculated one, made by putting other elements into a structure from the Materials Project or the Crystallography Open Database and relaxing it with the learned potential PET-OMat"}, "ground_state": {"method": "r²SCAN+rVV10", "program": "dft", "energy_above_hull_meV_per_atom": 0, "magnetic_order": "none"}, "run_times": {"this_property": ["r²SCAN+rVV10 single point with band energies, 6 runs (12 atoms, 72 k-points): from 6 s (bands at 30 k-points) to 38 s (bands at 320 k-points) on 16 vCPUs, summing to 1.8 min.", "r²SCAN+rVV10 single point with band energies (12 atoms, 72 k-points, bands at 2 k-points): 12 s on 4 vCPUs (Intel Xeon).", "BoltzTraP2, band interpolation and Boltzmann transport (12 atoms, 5 bands, 688 irreducible k-points): 10 s on 4 vCPUs (Intel Xeon).", "Together these used 30 vCPU-minutes."]}}